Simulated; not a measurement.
{"property": "XPS core-level shifts at a defect", "host": "crystalline InGaZnO₄, with Ga and Zn ordered in rows", "formula": "InGaZnO4", "space_group": "P2/m", "defect": "Mg on a site of Zn next to an interstitial H", "symbol": "Mg_Zn–H_i(+1)", "charge": 1, "series": ["Core-level shifts of Mg in crystalline InGaZnO₄, with Ga and Zn ordered in rows", "Core-level shifts of the host's atoms around a guest on a site of Zn next to an interstitial H in crystalline InGaZnO₄, with Ga and Zn ordered in rows"], "method": "Every value is calculated by DFT, and not measured, in the plane-wave PAW program VASP 6.6.1. The cell has 168 sites, on a lattice from r²SCAN in our DFT code, with one mean-value k-point, a cutoff of 410 eV, a finer grid for the density than usual and the PAW files Ga_d_GW, H, In_d, Mg_GW, O and Zn. The start is the lowest state of this charge in an earlier search of many sites, shapes and spins, in r²SCAN and HSE06. Its relaxation is in the meta-GGA r²SCAN, as a closed shell. That state's bonds, charges and core levels are used to choose at most three atoms, within 5.5 Å of the defect. On that structure, r²SCAN, the screened hybrid HSE06 and the GGA PBEsol give each one's binding energy as the difference of two total energies (ΔSCF), without and with a whole core hole. Its electron leaves the cell, the valence electrons relax, and the atoms and the other core electrons are held. The hole has no spin, and there is no spin–orbit coupling. Such an energy holds a constant of the PAW file, so only its shift is given, from a reference in the same supercell. Our own code aligns each cell with the perfect one by its far atoms' core levels, and takes out the potential of a charged defect's images, as Kumagai and Oba's point charges (Phys. Rev. B 89, 195205) in the crystal's calculated static permittivity. Bader charges are from critic2, with the smooth valence density summed in the whole density's basins, so they can differ from all-electron ones. The warm-ups start from neutral atoms' density, which in a charged cell draws a harmless warning from VASP's mixer (BRMIX).", "definitions": "A positive shift is to a higher binding energy. It's that between two peaks of one sample, with one Fermi level, in the limit of few defects. A defect that moves the Fermi level also moves all the peaks together, which isn't counted. A charged defect's own potential is counted, with no screening by free carriers or by a nearby defect of the other sign. The initial-state part is from the Kohn–Sham core level in the ground state, and the screening part is the rest, which is negative where the electrons screen the hole better than at the reference. The final state is the one that an SCF with a closed shell reached, and there are no satellites, widths or intensities. Few atoms lie beside a dilute defect, so a shift doesn't show that its peak could be seen. A small v is a vacancy.", "lab_check": "This method missed its lab check, whose mark was a mean miss of 25%. On 36 shifts of a host's atom with one or two known bonds changed, r²SCAN's mean miss was 0.63 eV, or 56% of the measured shifts' mean size (59% in HSE06 and 52% in PBEsol). Of the 34 that were measured at 0.3 eV or more, it gave 33 the right sign and 1 almost no shift, but it gave the smaller shift of Si–H in silicon the wrong sign. All are lines of O, C, Si, Ge or As, so no metal's line was checked, and none was measured at a lone defect in a bulk crystal. They are of the same bond at a surface, at an interface or in a film, where its strain, screening and charge differ. Our shift was too large in 13 of the 14 where our defect was charged (mostly O–H), and too small in 15 of the 22 where it was neutral. On 6 shifts between two forms of a guest, mostly in heavily doped or implanted samples, r²SCAN's mean miss was 2.55 eV (89%), with every sign right. Most of that miss is from two shifts in SiO₂ between forms of opposite charge, which it made about 2.5 times too large.", "known_error": "In our tests in r²SCAN, a cell about twice as large moved 35 shifts at 16 charged defects by a mean 0.02 eV (1.5% of their mean size) and at most 0.08, and 12 shifts at 6 neutral ones by a mean 0.04 eV (6%) and at most 0.15, at a deep defect in silicon. A cutoff of 600 eV with harder PAW files for the light elements moved 20 shifts by a mean 0.01 eV (0.7%). Like atoms' core levels in the perfect cells differ by up to 0.04 eV, and mostly by under 0.01, so a shift of under 0.1 eV means little. Searching 61 defects again, with three times the random moves, found a lower state at 7 of their 183 stable charges (4%).", "notes": ["H has no core level.", "In our test on one pair of gas molecules, the frozen core of this PAW file for Mg made the Mg 2p shift 13% larger than all-electron ΔSCF's in PySCF."], "lines": [{"line": "Mg 2p", "atom": "Mg1", "which": "the defect's own Mg", "neighbours_in_r²SCAN": "5 O at 1.94 to 2.16 Å", "Bader_charge_in_r²SCAN_e": 1.67, "against": "the line of Mg_Zn(0) in the same crystal", "shift_eV": {"r²SCAN": 0.65, "HSE06": 0.67, "PBEsol": 0.62}, "agreement_between_methods": "The three methods agree on the sign. They span 0.05 eV, or 8% of their mean size.", "parts_in_r²SCAN_eV": {"initial_state": 0.64, "screening": 0.01}, "alignment_and_images_included_in_r²SCAN_eV": 0.29, "reference_sites_in_r²SCAN": [{"neighbours": "5 O at 1.97 to 2.21 Å", "Bader_charge_e": 1.67}]}, {"line": "O 1s", "atom": "O3", "which": "an O that is bonded to H, and is on or near a site of its own, 1.0 Å from the nearest part of the defect", "neighbours_in_r²SCAN": "1 H at 0.97 Å, 1 Ga at 1.95 Å, 1 Mg at 2.02 Å and 1 Zn at 2.10 Å", "Bader_charge_in_r²SCAN_e": -1.35, "against": "the line of O on the same kind of site in the perfect crystal", "shift_eV": {"r²SCAN": 2.41, "HSE06": 2.45, "PBEsol": 2.17}, "shift_from_the_mean_line_of_all_its_sites_eV": {"r²SCAN": 2.48, "HSE06": 2.51, "PBEsol": 2.26}, "agreement_between_methods": "The three methods agree on the sign. They span 0.28 eV, or 12% of their mean size.", "parts_in_r²SCAN_eV": {"initial_state": 1.63, "screening": 0.78}, "alignment_and_images_included_in_r²SCAN_eV": 0.3, "reference_sites_in_r²SCAN": [{"is_this_atom's": true, "share": 0.25, "neighbours": "2 Ga at 1.88 to 2.15 Å and 2 Zn at 1.97 to 1.98 Å", "Bader_charge_e": -1.3, "shift_from_the_mean_eV": 0.07}, {"share": 0.25, "neighbours": "2 Ga at 1.89 to 1.90 Å and 2 Zn at 1.99 to 2.34 Å", "Bader_charge_e": -1.3, "shift_from_the_mean_eV": 0.27}, {"share": 0.25, "neighbours": "1 Zn at 1.98 Å and 3 In at 2.15 to 2.17 Å", "Bader_charge_e": -1.28, "shift_from_the_mean_eV": -0.24}, {"share": 0.25, "neighbours": "1 Ga at 1.94 Å and 3 In at 2.21 to 2.23 Å", "Bader_charge_e": -1.3, "shift_from_the_mean_eV": -0.1}]}, {"line": "Zn 2p", "atom": "Zn10", "which": "of the Zn at and around the defect, the one with the largest initial-state shift, which is on or near a site of its own, 2.2 Å from the nearest part of the defect", "neighbours_in_r²SCAN": "5 O at 1.93 to 2.26 Å", "Bader_charge_in_r²SCAN_e": 1.33, "against": "the line of Zn in the perfect crystal", "shift_eV": {"r²SCAN": 0.7, "HSE06": 0.71, "PBEsol": 0.66}, "agreement_between_methods": "The three methods agree on the sign. They span 0.05 eV, or 7% of their mean size.", "parts_in_r²SCAN_eV": {"initial_state": 0.69, "screening": 0.01}, "alignment_and_images_included_in_r²SCAN_eV": 0.29, "reference_sites_in_r²SCAN": [{"neighbours": "5 O at 1.97 to 2.34 Å", "Bader_charge_e": 1.33}]}], "structure_in_r²SCAN": {"shape": "One Mg lies on a 5-fold site of Zn, with 5 O at 1.94 to 2.16 Å and 1 H at 2.21 Å. One H lies between the sites, with 1 O at 0.97 Å. Those two atoms are 2.21 Å apart.", "largest_force_eV_per_Å": 0.03, "triplet_above_the_closed_shell_at_this_structure_and_k_point_eV": 2.59, "nearest_and_most_shifted_atoms": {"columns": "atom, x, y and z (Å from the defect's middle), Bader charge (e), and initial-state shift (eV; Ga 2p, In 3d, Mg 2p, O 1s and Zn 2p) from its own site in the perfect crystal, or for one of the defect's own atoms from its reference", "rows": ["Mg1 0.027 -0.989 0.487 +1.67 +0.64", "H2 -0.027 0.989 -0.487 +0.61 –", "O3 0.091 1.033 0.478 -1.35 +1.63", "O4 1.745 -1.828 0.800 -1.38 +0.08", "O5 -1.685 -1.902 0.668 -1.38 +0.07", "O6 0.006 -0.856 -1.531 -1.35 +0.11", "O7 -1.593 1.911 -1.563 -1.29 +0.34", "O8 0.095 -0.788 2.634 -1.34 +0.68", "O9 1.699 1.970 -1.459 -1.31 +0.25", "Zn10 -1.754 2.036 0.439 +1.33 +0.69", "Ga11 1.773 2.015 0.489 +1.94 +0.62", "In12 0.028 0.994 -2.781 +1.91 +0.47", "Ga13 1.719 -1.817 2.956 +1.92 +0.40", "Zn14 -1.615 -1.845 3.041 +1.32 +0.40", "Zn15 1.688 -3.770 0.422 +1.33 +0.23", "Ga16 -1.656 -3.786 0.479 +1.93 +0.21", "Ga17 0.052 1.020 3.160 +1.89 +0.66", "O18 1.580 1.905 2.566 -1.30 +0.72", "O19 -1.498 1.966 2.682 -1.30 +0.66", "O20 0.062 1.015 5.003 -1.31 +0.55"]}, "references": {"Mg_Zn(0)": "One Mg lies on a 5-fold site of Zn, with 5 O at 1.97 to 2.21 Å."}, "primitive_cell_Å": ["6.6346 0.0248 0.0275", "-1.6479 2.8543 0.0000", "1.6985 0.9806 8.6074"], "supercell_matrix": [[-2, -3, 1], [0, 3, -1], [-1, -3, -1]], "nearest_image_Å": 13.2}, "run_times": ["r²SCAN relaxation in VASP, with core levels and a triplet's single point, 2 runs (168 to 169 atoms): 1,704 to 2,142 s each on 16 vCPUs (AMD EPYC).", "r²SCAN relaxation of the perfect cell in VASP, with core levels (168 atoms): 1,183 s on 16 vCPUs (AMD EPYC).", "r²SCAN single point in VASP, and its Bader charges in critic2, 3 runs (168 to 169 atoms): 760 to 2,496 s each on 16 vCPUs (AMD EPYC, Intel Xeon).", "r²SCAN single points without a core hole and with each, in VASP, from a semilocal warm-up, 4 runs (168 to 169 atoms): 1,094 to 3,264 s each on 16 vCPUs (AMD EPYC).", "HSE06 single point without a core hole, in VASP, from a semilocal warm-up, 3 runs (168 to 169 atoms): 2,584 to 4,029 s each on 16 vCPUs (AMD EPYC, Intel Xeon).", "HSE06 single point with a core hole, in VASP, from a semilocal warm-up, 9 runs (168 to 169 atoms): 2,587 to 3,558 s each on 16 vCPUs (AMD EPYC, Intel Xeon).", "PBEsol single points without a core hole and with each, in VASP, from a semilocal warm-up, 4 runs (168 to 169 atoms): 452 to 3,202 s each on 16 vCPUs (AMD EPYC).", "PBEsol single point without a core hole, in VASP, from a semilocal warm-up (168 atoms): 293 s on 16 vCPUs (AMD EPYC)."]}